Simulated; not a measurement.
{"formula": "Na4(O2)F5", "space_group": "C2/m", "property": "orbital make-up of the electronic states", "method": {"name": "r²SCAN, with Löwdin's projections of the states", "program": "our DFT code", "known_error": "In our tests on 61 crystals, our DFT code and VASP agreed within 0.05 eV on a centre and 1 point on a share nine times in ten, but another choice of orbitals often changes a share by 10 to 60% of itself, and typically moves a centre by 0.1 eV, or by 0.3 for an early metal's d and 0.7 for a metal's p."}, "notes": ["Our DFT code projects the states on free atoms' orbitals, made orthogonal by Löwdin's method, and our own script averages over energy, so counts and shares are approximate.", "A shell's centre is the mean energy of the middle 80% of its filled states, over all its element's atoms, and its marks are the means around their 10% and 90% points. Its count includes its share of the bonds, so a formally empty shell has one too.", "What a shell has below the lowest energy that is counted, as in the 2s bands of N, O and F, is left out, so its count can be short.", "Energies are from the valence-band top, and states are counted down to −12 eV. A shell may have gaps between its marks, so its centre is a mean and needn't be a level. Weight in a distant band can pull a mark far out, and the centre too.", "The shares of the highest filled and the lowest empty state are means over any states that are degenerate with them. Those within 0.3 eV can differ, since a flatter band nearby can outweigh that state.", "The rest of the states lies in shells that aren't named, such as most elements' outer s, or in no orbital, as between the atoms. Most metals' empty p shells aren't projected on, so their neighbours' counts and shares take in part of that weight.", "The remaining notes are on the crystal's structure and ground state.", "r²SCAN can choose the wrong magnetic order, or give one to a crystal that really has none."], "caution": "The crystal's structure or ground state is in some doubt; see the notes after the results.", "values": {"filled_shells": {"O 2p": {"electrons_per_atom": 3.5, "centre_eV": -6.9, "lower_mark_eV": -8.9, "upper_mark_eV": -1.1}, "F 2p": {"electrons_per_atom": 5.7, "centre_eV": -1.31, "lower_mark_eV": -2.1, "upper_mark_eV": -0.7}}, "shares_within_0.3_eV_of_the_valence_band_top_percent": {"F 2p": 51, "O 2p": 48, "the rest": 1}, "shares_within_0.3_eV_of_the_conduction_band_bottom_percent": {"O 2p": 70, "F 2p": 29, "the rest": 1}, "shares_of_the_highest_filled_state_percent": {"F 2p": 55, "O 2p": 44, "the rest": 1}, "shares_of_the_lowest_empty_state_percent": {"O 2p": 73, "F 2p": 26, "the rest": 2}, "other_spins_edge_below_the_valence_band_top_eV": 0.54, "other_spins_edge_above_the_conduction_band_bottom_eV": 0.62, "top_and_bottom_have_opposite_spins": false}, "structure": {"cell": {"a": 11.514, "b": 3.336, "c": 8.167, "beta": 120.82}, "sites": [["Na", "4i", 0.2081, 0, 0.2976], ["Na", "4i", 0.4117, 0, 0.1062], ["O", "4i", 0.0088, 0, 0.5762], ["F", "2a", 0, 0, 0], ["F", "4i", 0.2113, 0, 0.8221], ["F", "4i", 0.377, 0, 0.6152]], "relaxed_in": "r²SCAN", "starting_structure": "a calculated one from the Alexandria database"}, "ground_state": {"method": "r²SCAN", "program": "our DFT code", "energy_above_hull_meV_per_atom": 53, "magnetic_order": "ferromagnetic", "kind_of_order_is_decided_in_this_method": false}, "notes_on_the_results": {"notes": ["The remaining notes are on the crystal's structure and ground state.", "The magnetic order is undecided, since the lowest states are too close to rank with confidence.", "The gap depends on the order: in r²SCAN and on the same k-points, another state, with opposed spins and no net moment, has a gap that is 0.06 eV wider.", "Where a spin is spread over several atoms, as here, the gap in r²SCAN was typically about half of HSE06's in our tests."]}, "run_times": {"this_property": ["Our DFT code, r²SCAN single point with density of states (11 atoms, 10×10×10 k-mesh, 18×18×18 k-mesh for the density of states, spin-polarised): 3.3 min on 16 vCPUs (Intel Xeon)."]}}